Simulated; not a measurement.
{"formula": "Ba2Ag3Sn5", "space_group": "P-4m2", "property": "plasma frequency and Fermi velocity", "method": {"name": "r²SCAN", "program": "The DFT code and BoltzTraP2 26.3.1", "known_error": "In our tests on 28 metals, its plasma frequencies missed the measured ones by 13% in the median and were mostly too high, most of all in the magnets Fe and FeSn, at 1.7 and 2.6 times the measured."}, "notes": ["BoltzTraP2 interpolated the bands from 476 irreducible k-points. The sums over the Fermi surface are at 300 K, without spin–orbit coupling. The plasma frequency is Drude's, unscreened. All electrons are taken to have one mean free path λ, which isn't calculated. Correlations that make electrons heavier are left out."], "values": {"plasma_frequency_eV": 3.79, "rms_fermi_velocity_1e5_m_per_s": 7.16, "resistivity_times_mean_free_path_1e-16_ohm_m2": 26.3, "lowest_plasma_frequency_eV": 2.13, "highest_plasma_frequency_eV": 4.39, "resistivity_times_mean_free_path_along_best_axis_1e-16_ohm_m2": 20.5, "resistivity_times_mean_free_path_along_worst_axis_1e-16_ohm_m2": 61.8}, "structure": {"cell": {"a": 5.12, "c": 11.011}, "sites": [["Ba", "2g", 0, 0.5, 0.2328], ["Ag", "1a", 0, 0, 0], ["Ag", "2g", 0, 0.5, 0.8948], ["Sn", "1b", 0.5, 0.5, 0], ["Sn", "1c", 0.5, 0.5, 0.5], ["Sn", "1d", 0, 0, 0.5], ["Sn", "2g", 0, 0.5, 0.6434]], "relaxed_in": "r²SCAN", "starting_structure": "a calculated one from the Alexandria database"}, "ground_state": {"method": "r²SCAN", "program": "dft", "energy_above_hull_meV_per_atom": 87, "magnetic_order": "none"}, "notes_on_the_results": {"notes": ["The plasma frequency is 4.39 eV in the ab plane and 2.13 along c, with a root mean square of 3.79. On their own k-mesh, these sums have 0.31 states per eV and atom at the Fermi level.", "The resistivity times λ is 20.5 × 10⁻¹⁶ Ω m² in the ab plane and 61.8 along c, with a harmonic mean of 26.3.", "The remaining notes are on the crystal's structure and ground state.", "Another structure of this formula, one from Alexandria in space group Ibam, lies 86 meV per atom below the crystal."]}, "run_times": {"this_property": ["r²SCAN single point with band energies (10 atoms, 192 k-points, bands at 40 k-points): 51 s on 4 vCPUs (Intel Xeon).", "r²SCAN single point with band energies, 6 runs (10 atoms, 192 k-points): from 21 s (bands at 84 k-points) to 85 s (bands at 320 k-points) on 16 vCPUs (Intel Xeon), summing to 4.9 min.", "BoltzTraP2, band interpolation and Boltzmann transport, 4 runs (10 atoms, 4 bands): from 3 s (40 irreducible k-points) to 7 s (476 irreducible k-points) on 4 vCPUs (AMD EPYC), summing to 19 s.", "Together these used 83 vCPU-minutes."]}}